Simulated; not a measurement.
{"formula": "LiCoBr3", "space_group": "Ama2", "property": "relaxed structure and formation energy", "method": {"name": "r²SCAN+U+rVV10 (U = 2.3 eV on Co)", "program": "dft", "known_error": "On oxides and halides with a U in our tests, it missed measured formation enthalpies by 0.03 eV per atom and volumes by 2% on average. Its competing phases and elements may have used any of our builds. Put on one zero, their energies agreed within 0.13 meV per atom in nine of ten, but about one magnetic run in fifty ended in another state."}, "notes": ["A learned potential took the relaxation's first steps, and DFT finished it. No distortion of lower symmetry was looked for, except any that an order of spins or orbitals brings, so the crystal may be unstable against one.", "The hull is built from a list of measured and predicted phases of these elements, in the same method. Most of those were relaxed by a learned potential and then loosely by DFT, which in a few left the potential's cell as it was.", "The energies of the metals with a U, and of O₂, F₂ and Cl₂, each have a shift that is fitted to measured formation enthalpies.", "A label such as Br1 counts that element's sites, in the structure's order.", "The formation energy is relative to bcc Li, Co's fitted energy and solid Br₂.", "Our list of phases has no other structure of this formula, so none was compared.", "Its gap is called direct or indirect in the zone of the magnetic cell, which is twice as large as the crystal's primitive cell and folds its bands.", "In our tests on five chlorides and bromides, the gap in r²SCAN with a U was up to 1.5 eV too narrow.", "r²SCAN+U+rVV10 can choose the wrong magnetic order, or give one to a crystal that really has none."], "caution": "Some of these results are doubtful; see the notes after them.", "values": {"formation_energy_eV_per_atom": -1.051, "energy_above_hull_meV_per_atom": 51, "band_gap_eV": 2.94, "gap_is_direct": true, "least_direct_gap_eV": 2.94, "density_g_per_cm3": 3.69, "volume_Å3_per_atom": 27.54, "magnetic_order": "antiferromagnetic", "kind_of_order_is_decided_in_this_method": true, "net_moment_μB_per_formula_unit": 0.0, "dimensions_of_bonding": 2, "is_polar": true, "nearest_neighbours_Å": {"Co–Br": 2.38, "Li–Br": 2.64}, "neighbours": {"Li": "6 Br (3 at 2.64, 2 at 2.78 and 1 at 3.01 Å) [LiBr₆ octahedron, uneven bonds, angles 83 to 98°]", "Co": "4 Br (1 at 2.38, 1 at 2.42 and 2 at 2.44 Å) [CoBr₄ tetrahedron, angles 104 to 122°]", "Br1": "2 Co at 2.44 Å (107° apart) and 1 Li at 3.01 Å", "Br2": "1 Co at 2.42 Å and 3 Li (1 at 2.64 and 2 at 2.78 Å)", "Br3": "1 Co at 2.38 Å and 2 Li at 2.64 Å"}, "shortest_distances_of_other_pairs_Å": {"Li–Co": 3.64, "Li–Li": 3.92, "Co–Co": 3.92}, "lowest_mixture_of_other_formulas": [{"formula": "CoBr2", "space_group": "P-3m1", "share_of_atoms": 0.6, "formation_energy_eV_per_atom": -0.679, "structure_is_from": "the Materials Project"}, {"formula": "LiBr", "space_group": "Fm-3m", "share_of_atoms": 0.4, "formation_energy_eV_per_atom": -1.736, "structure_is_from": "the Materials Project"}], "energy_above_that_mixture_meV_per_atom": 51}, "structure": {"cell": {"a": 3.915, "b": 21.849, "c": 6.439}, "sites": [["Li", "4b", 0.25, 0.178, 0], ["Co", "4b", 0.25, 0.3745, 0.057], ["Br", "4b", 0.25, 0.0731, 0.698], ["Br", "4b", 0.25, 0.2769, 0.2346], ["Br", "4b", 0.25, 0.3814, 0.6887]], "relaxed_in": "r²SCAN+U+rVV10 (U = 2.3 eV on Co)", "before_relaxation": {"source": "a calculated one from the Alexandria database", "space_group": "Ama2", "cell": {"a": 3.893, "b": 24.067, "c": 6.567}, "sites": [["Li", "4b", 0.25, 0.1886, 0], ["Co", "4b", 0.25, 0.3711, 0.0421], ["Br", "4b", 0.25, 0.0783, 0.6588], ["Br", "4b", 0.25, 0.2828, 0.2178], ["Br", "4b", 0.25, 0.3672, 0.6812]]}}, "notes_on_the_results": {"notes": ["Through its 6 Br, Li shares edges with 2 Li and 2 Co, and corners with 4 Li (Li–Br–Li 130°) and 3 Co. Through its 4 Br, Co shares edges with 2 Li, and corners with 3 Li and 2 Co (Co–Br–Co 107°).", "The strongest bonds, judged by their lengths, form layers, and the shortest contact between those is Br–Br at 3.75 Å.", "Occupations of the d shells' natural orbitals, out of 1 for each spin, with U = 2.3 eV on Co: Co, majority 1.00 × 5 and minority 0.99 × 2, 0.13, 0.12, 0.10.", "The electrons with a U may settle in several states, and this is the lowest that a search found in this cell."]}, "run_times": {"relaxation_and_ground_state": ["The learned potential PET-OMat, first guess at the structure, which DFT may not use (10 atoms): 7 s on 4 vCPUs (AMD EPYC).", "r²SCAN+U+rVV10 single point, 17 runs: from 10 s (10 atoms, 25 k-points, light settings) to 46 s (10 atoms, 96 k-points, spin-polarised, light settings) on 4 vCPUs (Intel Xeon), summing to 8.2 min.", "r²SCAN+U+rVV10 single point, 9 runs (spin-polarised, light settings): from 13 s (20 atoms, 36 k-points) to 50 s (20 atoms, 42 k-points) on 16 vCPUs (Intel Xeon), summing to 3.0 min.", "r²SCAN+U+rVV10 search for the lowest filling of the orbitals, 2 runs (spin-polarised, light settings): 55 s (20 atoms, 6 k-points) and 1.7 min (10 atoms, 12 k-points) on 4 vCPUs (Intel Xeon).", "r²SCAN+U+rVV10 relaxation, 6 runs (spin-polarised): from 14 s (20 atoms, 25 k-points, 2 steps) to 59 s (20 atoms, 20 k-points, 9 steps) on 16 vCPUs, summing to 3.1 min.", "r²SCAN+U+rVV10 single point with band energies, 2 runs (20 atoms, 72 k-points, spin-polarised): 16 s (bands at 11 k-points) and 98 s (bands at 62 k-points) on 16 vCPUs.", "Together these used 2.9 vCPU-hours."]}}